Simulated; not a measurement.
{"formula": "LaPdGa3", "space_group": "Cmcm", "property": "Bader charges", "method": {"name": "r²SCAN, with Bader's analysis of the density", "program": "our DFT code", "known_error": "In our tests on over 100 crystals, our DFT code's and VASP's mean charges of an element differed by 0.01 e in the median, and by about 0.3 e at most, in perchlorates, where our DFT code's match a calculation with all the electrons."}, "notes": ["Sites are numbered by element in the order of the structure's list, and are given only where an element's atoms differ by 0.05 e or more.", "A Bader charge is not an oxidation state: in a salt it's usually smaller, and in an alloy it also counts how the atoms share the space.", "Our own script averages the atoms' charges, and gives any maximum of the density on a bond between two like atoms of a non-metal or metalloid to those atoms.", "Electrons between the atoms, as in an electride, count as an atom's unless the density has a maximum there."], "structure": {"cell": {"a": 6.423, "b": 10.351, "c": 5.939}, "sites": [["La", "4c", 0, 0.2328, 0.25], ["Pd", "4c", 0, 0.9029, 0.25], ["Ga", "4c", 0, 0.6604, 0.25], ["Ga", "8e", 0.2824, 0, 0]], "relaxed_in": "r²SCAN", "starting_structure": "a calculated one from the Alexandria database"}, "values": {"mean_charges_e": {"La": 1.52, "Pd": -0.94, "Ga": -0.2}, "charges_of_unlike_sites_e": {"Ga1": -0.43, "Ga2": -0.08}, "mean_basin_volumes_Å3": {"La": 22.4, "Pd": 21.7, "Ga": 18.2}}, "ground_state": {"method": "r²SCAN", "program": "our DFT code", "energy_above_hull_meV_per_atom": 0, "magnetic_order": "none"}, "notes_on_the_results": {"notes": ["The remaining notes are on the crystal's structure and ground state.", "An estimate puts this formula's other structure higher. It rests on a stored DFT result in ABINIT's r²SCAN, shifted by a fit to the scale of our DFT code's r²SCAN. Only the shift depends on a structure that a learned potential relaxed."]}, "run_times": {"this_property": ["Our DFT code, r²SCAN single point with Bader charges (10 atoms, 448 k-points): 38 s on 4 vCPUs (AMD EPYC)."]}}